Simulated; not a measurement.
{"formula": "Li2O", "space_group": "Pnma", "property": "point defect", "of": {"defect": "Zn on Li's site", "site": ["Li", "4c", 0.141, 0.25, 0.5799]}, "method": {"name": "r²SCAN supercell at one k-point, searched from several starting structures in PBEsol, corrected for its size, and set against HSE06's band edges", "program": "VASP 6.6.1, with our DFT code for the band edges and the permittivity, and pydefect 0.10.1 for the correction", "known_error": "Twenty donors' levels were 0.15 eV from measured ones on average, but the seven deeper than 0.1 eV were 0.4 off and the worst 1.4; formation energies were 0.5 eV off for Schottky and Frenkel pairs, nearly all in halides, and a like calculation of neutral oxygen vacancies was 0.8 eV off."}, "notes": ["Each charge's spin was chosen at a k-point that splits degenerate levels, and in PBEsol unless another came close there, so a higher one may be the true one. Only the nearest neighbours are listed, so longer bonds may be left out. HSE06 often makes so wide a gap too narrow, by a few tenths of an eV or, in the widest, by over 2 eV, so levels may lie further from one edge or both than is given, and one just inside the true gap may be missed. The edges' error also passes into the formation energies of charged states, and of those with a shallow or localised carrier.", "The remaining notes are on the crystal's structure and ground state.", "The gap in r²SCAN is typically 20 to 30% too narrow, by our tests."], "values": {"host_band_gap_eV": 7.49, "stable_charges": [1, -1, -2, -3], "transition_levels": [{"charges": "+1/-1", "above_valence_band_eV": 5.1, "below_conduction_band_eV": 2.39}, {"charges": "-1/-2", "above_valence_band_eV": 5.82, "below_conduction_band_eV": 1.67}, {"charges": "-2/-3", "above_valence_band_eV": 6.17, "below_conduction_band_eV": 1.32}], "formation_energy_with_fermi_level_at_valence_band_top_eV": {"+1": -1.61, "0": 3.84, "-1": 8.59, "-2": 14.41, "-3": 20.57}, "formation_energy_with_fermi_level_in_mid_gap_eV": 2.13, "growth_for_these_energies": {"favours_the_defect": "most", "chemical_potentials_from_elements_at_0_K_eV": {"Zn": -0.03, "Li": -0.7}, "in_equilibrium_with": ["solid Li₂Zn₁₁ (structure by analogy)", "solid Li₆ZnO₄ from the Materials Project"]}, "unpaired_electrons": {"+1": 0, "-1": 0, "-2": 1, "-3": 2}, "capture_of_a_carrier": {"charge_before": -1, "captures": "hole", "zero_phonon_line_eV": 4.75, "relaxation_energy_eV": 1.63, "mean_phonon_energy_meV": 60, "huang_rhys_factor": 26.9, "classical_barrier_to_nonradiative_capture_eV": 1.5, "emission_peak_if_radiative_eV": 3.12, "emission_width_at_300_K_eV": 0.81}}, "structure": {"cell": {"a": 5.054, "b": 3.089, "c": 5.813}, "sites": [["Li", "4c", 0.011, 0.25, 0.159], ["Li", "4c", 0.141, 0.25, 0.5799], ["O", "4c", 0.2541, 0.25, 0.9005]], "relaxed_in": "r²SCAN", "starting_structure": "a calculated one from the Materials Cloud three-dimensional crystals database, as copied in the data set Massive Atomic Diversity"}, "ground_state": {"method": "r²SCAN", "program": "our DFT code", "energy_above_hull_meV_per_atom": 89, "magnetic_order": "none"}, "notes_on_the_results": {"notes": ["Charges from +1 to −3 were calculated, in a supercell of 96 atoms whose images lie 9.9 Å apart. There, at one mean-value k-point, away from Γ, VASP relaxed 22 defect structures with PBEsol, and then, with r²SCAN, the best at each charge that the defect held. A relaxation stops, often at its first step in the second functional, once it is predicted to gain under 4 meV more in the first or 8 meV in the second, and that gain is counted. One that runs out of steps may have up to 50 meV left. The size correction (after Kumagai and Oba) uses a static permittivity of 11.6 to 14.8 by axis. Of two sites it is on the one that is lowest at a charge of +1, by 0.11 eV in PBEsol. Its other charges were started only there, and on another site its levels may differ.", "Aligned by the mean electrostatic potential, HSE06's valence-band top lies 0.83 eV below r²SCAN's, and its conduction-band bottom 0.07 eV above r²SCAN's, whose gap is 6.59 eV with the supercell's settings. Unless it is said below, a deep level stays put while those edges move, so its depth changes by that edge's shift.", "The level (+1/−1) takes more than one electron at once (negative U), and there the charge 0 lies 0.35 eV higher.", "At a charge of +1, it has 4 O at 1.94 to 2.00 Å and 5 Li at 2.42 to 2.51 Å, where Li had 4 O at 1.95 Å and 5 Li at 2.30 to 2.33 Å. At a charge of −1, it has 4 O at 2.25 to 2.65 Å and 8 Li at 2.34 to 2.62 Å, where Li had 4 O at 1.95 Å and 8 Li at 2.30 to 2.53 Å, and one O atom has moved 0.8 Å away from the defect's site. At a charge of −2, with one unpaired electron and 41% of the atoms' spin on one Zn and one Li, it has 1 O at 1.94 Å and 5 Li at 2.20 to 2.44 Å, where Li had 4 O at 1.95 Å and 5 Li at 2.30 to 2.33 Å (of which 3 O are now 2.68 to 2.97 Å away), and lies 1.0 Å off the site, and one O atom has moved 0.9 Å away from the defect's site. At a charge of −3, with two unpaired electrons and 30% of the atoms' spin on one Zn, it has 1 O at 1.94 Å and 5 Li at 2.17 to 2.47 Å, where Li had 4 O at 1.95 Å and 5 Li at 2.30 to 2.33 Å (of which 3 O are now 2.97 to 3.13 Å away), and lies 1.2 Å off the site, and one O atom has moved 1.1 Å away from the defect's site.", "At a charge of −1 the defect can capture a hole from the valence-band top, which frees 4.75 eV. The atoms then move, by 3.3 amu^½ Å in mass-weighted distance, and give 1.63 eV to phonons, so the emission peaks at 3.12 eV. Of that relaxation, 0.57 eV is the correction for the cell's size, mostly for the ions' polarisation beyond it. The motion and its forces are only those within the cell. By the forces that set off that motion, the phonons' mean energy is 60 meV, and so the Huang–Rhys factor is 27. That makes the band 0.74 eV wide at half its height in the cold, and 0.81 eV at 300 K. The two states' parabolas cross 1.5 eV up, which is the classical barrier to capture without light. Any error in HSE06's gap passes into these energies. This capture is at the level (0/−1), 4.75 eV above the valence-band top and 2.74 eV below the conduction-band bottom. That isn't among the levels above, since the state at a charge of 0 misses being stable by 0.35 eV where it comes nearest. In that state, with one unpaired electron and 47% of the atoms' spin on one Zn and one O, it has 4 O at 2.15 Å and 7 Li at 2.38 to 2.48 Å, where Li had 4 O at 1.95 Å and 7 Li at 2.30 to 2.39 Å. Stiff modes rule the phonons' mean energy, so the Huang–Rhys factor is a lower bound. The hole is taken from its band's edge, though by this method it first traps itself in this crystal, by 0.61 eV, which would lower the zero-phonon line by as much. In our tests in GaN, this method's emission peaks were 0.15 to 0.9 eV too low.", "O₂ is taken as no richer than at 1000 K and 1 bar, and all else is at 0 K. With the Fermi level less than 1.61 eV above the valence-band top, or less than 0.63 eV below the conduction-band bottom, its energy is below zero, so it would form until it had pushed the Fermi level back.", "The remaining notes are on the crystal's structure and ground state.", "The crystal lies 89 meV per atom above another structure of this formula, a measured one (COD 4121514) in space group Fm-3m."]}, "run_times": {"this_property": ["Our DFT code, r²SCAN single point (12 atoms, 108 k-points): 5 s on 4 vCPUs (AMD EPYC).", "Our DFT code, HSE06 single point (12 atoms, 72 k-points): 8 s on 16 vCPUs (AMD EPYC).", "Our DFT code, r²SCAN single point with band energies (12 atoms, 250 k-points, bands at 4 k-points): 6 s on 4 vCPUs (AMD EPYC).", "Our DFT code, r²SCAN DFPT Γ-point phonons, permittivity and Born charges with their ground state (12 atoms, 108 k-points, further k-points of its own for the field's response): 8 s on 16 vCPUs (AMD EPYC).", "pydefect, finite-size charge corrections, 24 runs: 2 to 3 s each on 4 vCPUs, summing to 54 s.", "Its runs, timed or not, include those on the perfect crystal, and any on an element, but not those behind its hull of competing phases."]}}